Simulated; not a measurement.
{"formula": "Hf5Si3", "space_group": "P6_3/mcm", "property": "electron–phonon coupling and superconductivity", "method": {"name": "Harmonic phonons and their coupling to the electrons by linear response in r²SCAN, without spin–orbit coupling, and then the isotropic Eliashberg equations, with an assumed μ* of 0.13, the conventional value (arXiv:cond-mat/9604124), which we take at the phonons' root mean square energy", "program": "dft", "known_error": "In our tests on 39 superconductors it gave 0.3 to 5.5 times the measured transition temperature, and typically 1.3 times, on 20 its λ was typically 1.5 times the value inferred from experiment, and a few metals that hardly superconduct, or don't, got transitions of up to 12 K."}, "notes": ["The mesh of phonons stands for a supercell 16 Å wide. The electrons' smearing of 0.4 eV, with which the phonons were calculated, can hide a weak charge-density wave. For the sums over the Fermi surface, the phonons and their coupling were interpolated onto a much denser mesh.", "With an eighth of the points on the mesh for the Fermi surface, λ comes out within 1%. The full mesh's density of states is within 3% of the converged one. The phonons' own mesh wasn't refined. At q = (0, 0, 0.5) and q = (0.5, 0, 0.5) in the reciprocal axes of the cell that is given, where a distortion would double the primitive cell, the phonons are merely interpolated, so an instability there could be missed.", "A transition temperature of zero means that none was found down to 0.1 K."], "structure": {"cell": {"a": 7.863, "c": 5.479}, "sites": [["Hf", "4d", "1/3", "2/3", 0], ["Hf", "6g", 0.2529, 0, 0.25], ["Si", "6g", 0.6096, 0, 0.25]], "relaxed_in": "r²SCAN", "starting_structure": "a calculated one from the Materials Project"}, "values": {"electron_phonon_coupling_lambda": 0.28, "lambda_by_the_element_that_moves": {"Hf": 0.22, "Si": 0.06}, "three_lowest_branches_share_of_lambda_percent": 8, "most_strongly_coupled_share_of_the_zone_that_gives_half_of_lambda_percent": 45, "superconducting_temperature_K": 0.0, "superconducting_temperature_at_other_mu_star_K": {"0.10": 0, "0.16": 0}, "superconducting_temperature_anisotropic_K": 0.0, "sommerfeld_coefficient_with_phonon_enhancement_mJ_per_K2_per_mol_of_formula_units": 8.5, "states_of_both_spins_at_fermi_level_per_eV_per_atom": 0.35, "plasma_energy_eV": 3.0, "root_mean_square_fermi_speed_1e6_m_per_s": 0.43, "coupling_weighted_logarithmic_mean_phonon_energy_meV": 16, "coupling_weighted_root_mean_square_phonon_energy_meV": 20, "lambda_times_mean_square_phonon_energy_meV2": 110, "phonon_energy_below_which_half_of_lambda_lies_meV": 14, "highest_phonon_energy_meV": 47}, "ground_state": {"method": "r²SCAN", "program": "dft", "energy_above_hull_meV_per_atom": 38, "magnetic_order": "none"}, "run_times": {"this_property": ["r²SCAN single point, 2 runs (16 atoms): 7 s (45 k-points) and 26 s (441 k-points) on 4 vCPUs.", "r²SCAN relaxation (16 atoms, 175 k-points, 5 steps): 25 s on 4 vCPUs (Intel Xeon Platinum 8488C).", "r²SCAN DFPT electron–phonon coupling with its ground state, Boltzmann resistivity and Eliashberg equations (16 atoms, 96 k-points, 12-point q-mesh, 2,592-point fine k- and q-mesh): 28 min on 60 vCPUs (Intel Xeon).", "Together these used 28 vCPU-hours."]}}